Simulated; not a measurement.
{"formula": "Cu2NiSiSe4", "space_group": "Fmm2", "property": "orbital make-up of the electronic states", "method": {"name": "r²SCAN, with Löwdin's projections of the states", "program": "our DFT code", "known_error": "In our tests on 61 crystals, our DFT code and VASP agreed within 0.05 eV on a centre and 1 point on a share nine times in ten, but another choice of orbitals often changes a share by 10 to 60% of itself, and typically moves a centre by 0.1 eV, or by 0.3 for an early metal's d and 0.7 for a metal's p."}, "notes": ["Our DFT code projects the states on free atoms' orbitals, made orthogonal by Löwdin's method, and our own script averages over energy, so counts and shares are approximate.", "A shell's centre is the mean energy of the middle 80% of its filled states, over all its element's atoms, and its marks are the means around their 10% and 90% points. Its count includes its share of the bonds, so a formally empty shell has one too.", "Energies are from the Fermi level, and states are counted down to −12 eV, or −17 for Si 3p and Se 4p. A shell may have gaps between its marks, so its centre is a mean and needn't be a level. Weight in a distant band can pull a mark far out, and the centre too.", "Densities of states are of both spins, and are converged to about 5%, except beside narrow peaks and in dips. Those at the Fermi level are averaged over about 0.1 eV, so beside a steep edge they take in its tail.", "The rest of the states lies in shells that aren't named, such as most elements' outer s, or in no orbital, as between the atoms. Most metals' empty p shells aren't projected on, so their neighbours' counts and shares take in part of that weight.", "These states are calculated without spin–orbit coupling, which would split Se 4p.", "The remaining notes are on the crystal's structure and ground state.", "Without a U, r²SCAN can turn an insulating sulfide or selenide with moments into a metal, as r²SCAN did GaV₄S₈ in our tests, though most such metals had no gap in HSE06 either.", "r²SCAN can give a metal moments that are too large, or that the real one lacks, and can choose the wrong order."], "values": {"filled_shells": {"Cu 3d": {"electrons_per_atom": 9.7, "centre_eV": -2.23, "lower_mark_eV": -4.0, "upper_mark_eV": -1.1}, "Ni 3d": {"electrons_per_atom": 8.6, "centre_eV": -2.75, "lower_mark_eV": -4.6, "upper_mark_eV": -1.3}, "Si 3p": {"electrons_per_atom": 2.3, "centre_eV": null, "lower_mark_eV": null, "upper_mark_eV": -2.3}, "Se 4p": {"electrons_per_atom": 4.7, "centre_eV": -4.06, "lower_mark_eV": -6.4, "upper_mark_eV": -1.0}}, "states_at_the_fermi_level_per_eV_per_atom": 0.2, "mean_states_per_eV_per_atom_in_ranges_from_the_fermi_level": {"−1.5 to 0 eV": 0.69, "−0.3 to 0 eV": 0.15, "0 to 0.3 eV": 0.43, "0 to 1.5 eV": 0.17}, "shares_at_the_fermi_level_percent": {"Ni 3d": 57, "Se 4p": 24, "Cu 3d": 10, "Si 3p": 3, "the rest": 7}, "states_at_the_fermi_level_per_eV_per_atom_of_its_element": {"Cu 3d": 0.081, "Ni 3d": 0.93, "Si 3p": 0.041, "Se 4p": 0.097}}, "structure": {"cell": {"a": 7.658, "b": 7.923, "c": 10.821}, "sites": [["Cu", "8b", 0.25, 0.25, 0], ["Ni", "4a", 0, 0, 0.2398], ["Si", "4a", 0, 0, 0.7539], ["Se", "8c", 0, 0.2383, 0.6318], ["Se", "8d", 0.2477, 0, 0.8762]], "relaxed_in": "r²SCAN", "starting_structure": "a calculated one from the Alexandria database"}, "ground_state": {"method": "r²SCAN", "program": "our DFT code", "energy_above_hull_meV_per_atom": 39, "magnetic_order": "antiferromagnetic"}, "notes_on_the_results": {"notes": ["Part of Si 3p lies far down, among the s bands, which pull its lower mark down to −14.2 eV, and can pull its centre too, which comes out at −6.85 eV, so neither is given as a value.", "Within 1.5 eV of the Fermi level the density of states, per eV and atom and averaged over about 0.1 eV, is highest (1.30) at the lower end of that range. Unaveraged, it is under 0.002, as in a gap or a very light band, from about +0.60 to +1.45 eV.", "The remaining notes are on the crystal's structure and ground state.", "The crystal's relaxation began in space group I-42m with 8 atoms in the primitive cell, and didn't keep that symmetry."]}, "run_times": {"this_property": ["Our DFT code, r²SCAN single point with density of states (32 atoms, 96 k-points, 490-point k-mesh for the density of states, spin-polarised): 39 min on 16 vCPUs (AMD EPYC)."]}}